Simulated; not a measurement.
{"formula": "Fe8Ir", "space_group": "I4/mmm", "property": "Mössbauer parameters", "of": {"nucleus": "193Ir"}, "method": {"name": "r²SCAN", "program": "dft", "known_error": "These runs use the DFT code's usual PAW data, as the ground state did."}, "notes": ["The hyperfine field rests on the calculated magnetic order, leaves out its orbital and dipolar parts, which can be as large, and isn't given as a value. It has hardly been tested at this nucleus, and may be several times off.", "Spin–orbit coupling is left out, which can move the gradients at and beside Ir. In our tests it moved some heavy elements' by next to nothing, and Bi's in Bi₂Se₃ by over half.", "The gradients are those of the magnetic state, whose order, uneven filling of the orbitals or slight distortion can give a site a gradient or an asymmetry that the structure's symmetry forbids.", "The remaining notes are on the crystal's structure and ground state.", "r²SCAN puts the magnetic metals Cr, Fe and Co too low in energy beside many of their compounds, so one that has been made can seem unstable, most of all where that element is among its competing phases.", "r²SCAN can give a metal moments that are too large, or that the real one lacks, and can choose the wrong order."], "values": {"sites": {"Ir": {"isomer_shift_mm_per_s": 0.73, "quadrupole_splitting_mm_per_s": 0.49, "Vzz_1e21_V_per_m2": 3.2, "asymmetry": 0, "Vzz_axis": "along c", "contact_hyperfine_field_T": null}}}, "structure": {"cell": {"a": 8.709, "c": 2.894}, "sites": [["Fe", "8h", 0.33, 0.33, 0], ["Fe", "8i", 0.3355, 0, 0], ["Ir", "2a", 0, 0, 0]], "relaxed_in": "r²SCAN", "starting_structure": "a calculated one from the Alexandria database"}, "ground_state": {"method": "r²SCAN", "program": "dft", "energy_above_hull_meV_per_atom": 6, "magnetic_order": "ferromagnetic"}, "notes_on_the_results": {"notes": ["The parameters are for atoms at rest. Velocities are for the γ ray of 73 keV. The splitting has the sign of eQVzz, for the ground level's tabulated quadrupole moment Q of +751 mb (Stone, IAEA, INDC(NDS)-0833, 2021).", "At Ir the calculation gives a contact hyperfine field of −164.2 T, counted as positive along the crystal's net spin moment.", "By Löwdin's projections in the DFT code, Ir's d orbitals hold 8.12 electrons, and dxy + dx²−y² − (dxz + dyz)/2 − dz² is +0.06, with z along the axis of Vzz. These counts move charge from anions to cations, so they compare only between sites with like neighbours, and to about 0.03 electron. A positive imbalance makes Vzz more positive, but uneven p orbitals, which aren't counted, often outweigh it.", "The isomer shift is against Ir metal, from the density at the nucleus by a straight line that is fitted to the measured shifts of 7 sites. So few sites make the known error itself unsure, and five of them are complex ions, which we calculated in salts of our own choice."]}, "run_times": {"this_property": ["r²SCAN single point with electric field gradients (9 atoms, 3,993 k-points, spin-polarised): 59 s on 16 vCPUs (Intel Xeon).", "r²SCAN single point with electric field gradients on a coarser k-mesh as a check (9 atoms, 2,187 k-points, spin-polarised): 3.1 min on 4 vCPUs (Intel Xeon).", "r²SCAN single point (9 atoms, 768 k-points, spin-polarised): 93 s on 4 vCPUs (AMD EPYC).", "Together these used 34 vCPU-minutes."]}}